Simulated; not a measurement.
{"formula": "CuZnRhF6", "space_group": "P4_2nm", "property": "lattice thermal conductivity", "of": {"temperature_K": 600}, "method": {"name": "the phonons' Boltzmann equation with three-phonon, four-phonon and isotope scattering, and wave-like tunnelling between branches, on forces from r²SCAN", "program": "The DFT code, phono3py 4.13 and FourPhonon 1.3, with our own scripts for the force constants", "known_error": "In our tests near 300 K, some in PBEsol, crystals that were too anharmonic for this method or had imaginary modes came out at 0.3 to 4 times the measured value."}, "notes": ["The crystal is taken as perfectly ordered, and any mixing of its elements on one kind of site, as in a solid solution, would usually lower the conductivity, and greatly if their masses differ widely.", "An element's sites are numbered in the order in which the structure lists them.", "Wavevectors q are in the reciprocal axes of the conventional cell.", "The remaining notes are on the crystal's structure and ground state.", "r²SCAN puts Cu's and Ag's filled d levels too high, so such a compound's gap is typically 1 to 2 eV too narrow, and can close."], "caution": "Some of these results are doubtful; see the notes after them.", "values": {"conductivity_W_per_m_K": null}, "structure": {"cell": {"a": 4.752, "c": 9.571}, "sites": [["Cu", "2a", 0, 0, 0], ["Zn", "2a", 0, 0, 0.3305], ["Rh", "2a", 0, 0, 0.665], ["F", "4c", 0.1915, 0.1915, 0.5018], ["F", "4c", 0.1997, 0.1997, 0.825], ["F", "4c", 0.1996, 0.1996, 0.1688]], "relaxed_in": "r²SCAN", "starting_structure": "a calculated one from the Alexandria database"}, "ground_state": {"method": "r²SCAN", "program": "dft", "energy_above_hull_meV_per_atom": 97, "magnetic_order": "none"}, "notes_on_the_results": {"notes": ["The conductivity isn't settled, since in displacements as large as thermal motion's at 600 K the cubic forces are 30.8% of the harmonic ones, and we trust force constants of the lattice at rest only up to 30%. The fitted force constants give no imaginary phonon.", "Its phonons' widths are on average 10.6% of their frequencies, where we trust this perturbation theory only up to 8%. The solution itself came to 1.76 W/(m K), as a mean over directions. That and the figures below may be far off, and count as no values. In our tests, crystals that were too anharmonic mostly came out at 0.4 to 0.9 times their measured conductivities, but CuI at 4 times. The force constants were fitted to the forces in 78 randomly displaced supercells, with Born charges found by perturbation theory with r²SCAN.", "By direction, the solution came to 1.70 W/(m K) in the plane of a and b, and 1.89 along c.", "The heat capacity is 3.32 MJ/(m³ K). In displacements as large as classical thermal motion's, the cubic forces are 31% of the harmonic ones. The strongest bonds set that figure, which says little of a loosely held atom. Over all the modes, most of which carry little heat, the phonons' widths are on average 10.6% of their frequencies. Four-phonon collisions make 19% of the scattering of those that carry the heat.", "Half of the heat is carried by phonons below 54 cm⁻¹, and nine tenths below 154, in a spectrum that reaches 527. Half is carried by free paths of over 5.8 nm, in modes that hold 1.0% of the heat capacity. Half is carried by phonons that are faster than 2.2 km/s, and half by those that live longer than 2.1 ps. These medians follow whichever modes still carry the heat, so more scattering can raise them.", "By frequency, in steps of 25 cm⁻¹ from zero, the shares of the heat are 14, 29, 25, 12, 6, 3, 4, 2 and 1%, with 4% above 225. By branch, counted from the lowest at each wavevector, the first 6 carry 27, 20, 19, 4, 3 and 4%, and the other 48 together 22%.", "These are the 8 modes with the largest shares of the heat on this mesh of 405 wavevectors, each with its number of equivalent wavevectors, its frequency, speed and lifetime, and their joint share: branch 3 at q = (1/9, 0, 1/5), ×8, 54 cm⁻¹, 5.1 km/s, 2.8 ps, 4.0%; branch 1 at q = (1/9, 0, 1/5), ×8, 23 cm⁻¹, 2.2 km/s, 13 ps, 3.6%; branch 3 at q = (1/9, 0, 0), ×4, 36 cm⁻¹, 4.5 km/s, 4.8 ps, 3.5%; branch 3 at q = (0, 0, 1/5), ×2, 41 cm⁻¹, 5.8 km/s, 6.7 ps, 3.3%; branch 1 at q = (1/9, 0, 0), ×4, 17 cm⁻¹, 2.2 km/s, 19 ps, 3.1%; branch 2 at q = (1/9, 0, 1/5), ×8, 30 cm⁻¹, 3.1 km/s, 4.7 ps, 2.5%; branch 2 at q = (1/9, 0, 0), ×4, 27 cm⁻¹, 3.4 km/s, 5.7 ps, 2.2%; branch 1 at q = (2/9, 1/9, 1/5), ×16, 37 cm⁻¹, 2.4 km/s, 4.3 ps, 2.1%. The modes nearest Γ also stand for the longer waves that the mesh misses, so their shares, and those of the lowest frequencies, depend on the mesh. The four-phonon rates are sampled at random, so the lifetime and share of a mode that is scattered mostly that way can be far off.", "It would be 15% higher without four-phonon scattering, the same with one isotope of each element, and the same by relaxation times, which treat every collision as resisting the flow. Tunnelling between modes gives 40% of it, or 0.70 W/(m K), which is left out of the shares of the heat above. Our own correction for the longest sound waves, which phono3py's mesh samples poorly, gives 8% of the conductivity. In grains of 100 nm, whose walls scatter every phonon, it is 1.65 W/(m K), or 94% as much. That includes 0.70 W/(m K) of tunnelling, which was calculated again with the walls' scattering added to the modes' widths. Of the heat in those grains, tunnelling aside, half is carried below 57 cm⁻¹ and nine tenths below 160, and the lowest three branches carry 63%. With tunnelling, the conductivity within such a grain is 1.59 W/(m K) along a, 1.59 along b and 1.76 along c. Tunnelling isn't calculated again for the mean values without four-phonon scattering and with one isotope of each element, but is held at 0.70 W/(m K).", "By the fitted force constants, the lowest optical mode at Γ is 53 cm⁻¹, moving the atoms mostly perpendicular to c, with 100% of its kinetic energy on F (37% on F3 and 35% on F2); and the lowest mode of the waves that double the cell, at Z, is 36 cm⁻¹, moving the atoms mostly perpendicular to c, with 31% of its kinetic energy on F (11% on F3 and 11% on F2), 27% on Rh, 26% on Cu and 16% on Zn. Under 40 cm⁻¹ the fit can be off by tens of cm⁻¹, and can hide a weak instability. A mode can be low because its atoms are heavy, so these shares needn't show which atom is held most loosely.", "At 600 K its phonons are strongly damped. Heat then also shifts their frequencies, which is left out, and can change the value by a third or more.", "A separate calculation of its harmonic spectrum, by frozen waves, found no imaginary mode at its own wavevectors."]}, "run_times": {"this_property": ["Drawing of randomly displaced supercells: 2 s on 4 vCPUs (AMD EPYC).", "r²SCAN single point, 82 runs: from 24 s (54 atoms, 36 k-points) to 2.0 min (90 atoms, 4×4×4 k-mesh) on 16 vCPUs, summing to 70 min.", "r²SCAN DFPT permittivity and Born charges with their ground state (18 atoms, 192 k-points, further k-points of its own for the field's response): 35 s on 16 vCPUs (AMD EPYC).", "phono3py and FourPhonon, phonon Boltzmann transport with three-phonon scattering and randomly sampled four-phonon processes, after a fit of force constants to given forces (18 atoms, 405 three-phonon q-points): 2.7 min on 16 vCPUs (AMD EPYC).", "Together these used 20 vCPU-hours."]}}